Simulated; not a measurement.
{"formula": "Na2Ca3CeSe6", "space_group": "C2/m", "property": "relaxed structure and formation energy", "method": {"name": "r²SCAN+rVV10", "program": "dft", "known_error": "On compounds with a large volume per atom in our tests, it missed measured formation enthalpies by 0.06 eV per atom and volumes by 1.7% on average. Its competing phases and elements may have used any of our builds. Put on one zero, their energies agreed within 0.13 meV per atom in nine of ten, but about one magnetic run in fifty ended in another state."}, "notes": ["A learned potential took the relaxation's first steps, and DFT finished it. No distortion of lower symmetry was looked for, except any that an order of spins or orbitals brings, so the crystal may be unstable against one.", "The hull is built from a list of measured and predicted phases of these elements, in the same method. Most of those were relaxed by a learned potential and then loosely by DFT, which in a few left the potential's cell as it was.", "A label such as Ca1 counts that element's sites, in the structure's order.", "The formation energy is relative to bcc Na, fcc Ca, fcc Ce and trigonal Se.", "Our list of phases has no other structure of this formula, so none was compared.", "r²SCAN leaves the 4f electron of trivalent Ce at the Fermi level, which can make an insulator a metal. A partly filled 4f shell has several states in r²SCAN, and a calculation can end in one that is up to 0.1 eV per atom above the lowest."], "caution": "Some of these results are doubtful; see the notes after them.", "structure": {"cell": {"a": 7.241, "b": 12.525, "c": 7.197, "beta": 109.54}, "sites": [["Na", "4g", 0, 0.166, 0], ["Ca", "2c", 0, 0, 0.5], ["Ca", "4h", 0, 0.3302, 0.5], ["Ce", "2b", 0, 0.5, 0], ["Se", "4i", 0.2636, 0, 0.2473], ["Se", "8j", 0.244, 0.3395, 0.2505]], "relaxed_in": "r²SCAN+rVV10", "before_relaxation": {"source": "a calculated one from the Alexandria database", "space_group": "C2/m", "cell": {"a": 7.319, "b": 12.662, "c": 7.274, "beta": 109.61}, "sites": [["Na", "4g", 0, 0.166, 0], ["Ca", "2c", 0, 0, 0.5], ["Ca", "4h", 0, 0.3306, 0.5], ["Ce", "2b", 0, 0.5, 0], ["Se", "4i", 0.2657, 0, 0.2473], ["Se", "8j", 0.2433, 0.3404, 0.2516]]}}, "values": {"formation_energy_eV_per_atom": -1.989, "energy_above_hull_meV_per_atom": 11, "cohesive_energy_eV_per_atom": 4.44, "band_gap_eV": 1.04, "gap_is_direct": false, "least_direct_gap_eV": 1.05, "density_g_per_cm3": 4.21, "volume_Å3_per_atom": 25.63, "magnetic_order": "none", "dimensions_of_bonding": 3, "is_polar": false, "nearest_neighbours_Å": {"Ce–Se": 2.85, "Ca–Se": 2.91, "Na–Se": 2.98}, "neighbours": {"Na": "6 Se (2 at 2.98 and 4 at 2.99 Å) [NaSe₆ octahedron]", "Ca1": "6 Se (4 at 2.91 and 2 at 3.04 Å) [CaSe₆ octahedron]", "Ca2": "6 Se (2 at 2.91, 2 at 2.95 and 2 at 2.99 Å) [CaSe₆ octahedron]", "Ce": "6 Se (2 at 2.85 and 4 at 2.88 Å) [CeSe₆ octahedron]", "Se1": "1 Ce at 2.85 Å, 3 Ca (2 at 2.95 and 1 at 3.04 Å) and 2 Na at 2.98 Å", "Se2": "1 Ce at 2.88 Å, 3 Ca (2 at 2.91 and 1 at 2.99 Å) and 2 Na at 2.99 Å"}, "lowest_mixture_of_other_formulas": [{"formula": "CaSe", "space_group": "Fm-3m", "share_of_atoms": 0.5, "formation_energy_eV_per_atom": -2.337, "structure_is_from": "the Materials Project"}, {"formula": "Na2CeSe3", "space_group": "C2/m", "share_of_atoms": 0.5, "formation_energy_eV_per_atom": -1.663, "structure_is_from": "Alexandria"}], "energy_above_that_mixture_meV_per_atom": 11}, "notes_on_the_results": {"notes": ["Through its 6 Se, Na shares edges with 3 Na, 6 Ca and 3 Ce, and corners with 6 Ca. Through its 6 Se, each Ca shares edges with 4 Na, 6 Ca and 2 Ce, and corners with 4 Na and 2 Ce. Through its 6 Se, Ce shares edges with 6 Na and 6 Ca, and corners with 6 Ca.", "No moments survive from a start with parallel spins.", "The band gap is indirect, from Γ to the zone-boundary point k = (0.5, 0.5, −0.5). The least direct gap lies at Γ. Here k is in the reciprocal axes of the conventional cell.", "At its size, the gap in r²SCAN+rVV10 is typically 20 to 40% too narrow, by our tests, and can be under half the real one.", "Its Ce comes out tetravalent, with no moment, which is doubtful in a compound without N, O, F or Cl: in our tests Ce was trivalent in all 30 such compounds that had a gap and a measured structure, though most of their formulas ask for that. So the real crystal, if it exists, may have moments on Ce, and then a narrower gap or none, whatever the method's usual error."]}, "run_times": {"relaxation_and_ground_state": ["The learned potential PET-MAD, first guess at the structure, which DFT may not use (12 atoms): 15 s on 4 vCPUs (AMD EPYC).", "r²SCAN+rVV10 single point (12 atoms, 36 k-points, spin-polarised): 23 s on 4 vCPUs (Intel Xeon).", "r²SCAN+rVV10 single point (12 atoms, 150 k-points): 12 s on 16 vCPUs (AMD EPYC).", "r²SCAN+rVV10 relaxation (12 atoms, 4×4×4 k-mesh, 5 steps): 9 s on 16 vCPUs (Intel Xeon).", "r²SCAN+rVV10 single point with band energies (12 atoms, 36 k-points, bands at 84 k-points): 17 s on 16 vCPUs (AMD EPYC).", "r²SCAN+rVV10 single point with band energies (12 atoms, 36 k-points, bands at 16 k-points): 10 s on 4 vCPUs (AMD EPYC).", "Together these used 13 vCPU-minutes."]}}